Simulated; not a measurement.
{"formula": "CH5NTeZn", "space_group": "Pbca", "property": "orbital make-up of the electronic states", "method": {"name": "r²SCAN+rVV10, with Löwdin's projections of the states", "program": "our DFT code", "known_error": "In our tests on 61 crystals, our DFT code and VASP agreed within 0.05 eV on a centre and 1 point on a share nine times in ten, but another choice of orbitals often changes a share by 10 to 60% of itself, and typically moves a centre by 0.1 eV, or by 0.3 for an early metal's d and 0.7 for a metal's p."}, "notes": ["Our DFT code projects the states on free atoms' orbitals, made orthogonal by Löwdin's method, and our own script averages over energy, so counts and shares are approximate.", "A shell's centre is the mean energy of the middle 80% of its filled states, over all its element's atoms, and its marks are the means around their 10% and 90% points. Its count includes its share of the bonds, so a formally empty shell has one too.", "What a shell has below the lowest energy that is counted, as in the 2s bands of N, O and F, is left out, so its count can be short.", "In our tests against measurement (in arXiv:1505.05245 and arXiv:2007.11150), r²SCAN put the d states of Zn and Cd 1.6 to 3.2 eV too high.", "Energies are from the valence-band top, and states are counted down to −12 eV, or −17 for Zn 3d and Te 5s. A shell may have gaps between its marks, so its centre is a mean and needn't be a level. Weight in a distant band can pull a mark far out, and the centre too.", "The shares of the highest filled and the lowest empty state are means over any states that are degenerate with them. Those within 0.3 eV can differ, since a flatter band nearby can outweigh that state.", "These states are calculated without spin–orbit coupling, which would split Te 5p.", "The remaining notes are on the crystal's structure and ground state.", "The gap in r²SCAN+rVV10 is typically 20 to 30% too narrow, by our tests.", "With spin–orbit coupling a gap in r²SCAN+rVV10 is usually too narrow, so it needn't be nearer the real one than the gap without."], "caution": "Some of these results are doubtful; see the notes after them.", "values": {"filled_shells": {"N 2p": {"electrons_per_atom": 3.9, "centre_eV": -6.29, "lower_mark_eV": -8.8, "upper_mark_eV": -2.1}, "H 1s": {"electrons_per_atom": 0.5, "centre_eV": -6.26, "lower_mark_eV": -8.7, "upper_mark_eV": -3.9}, "Zn 3d": {"electrons_per_atom": 10.0, "centre_eV": -6.03, "lower_mark_eV": -6.4, "upper_mark_eV": -5.7}, "C 2p": {"electrons_per_atom": 3.1, "centre_eV": -6.27, "lower_mark_eV": -8.2, "upper_mark_eV": -4.5}, "Te 5s": {"electrons_per_atom": 1.9, "centre_eV": -10.22, "lower_mark_eV": -10.7, "upper_mark_eV": -7.2}, "Te 5p": {"electrons_per_atom": 5.1, "centre_eV": -1.35, "lower_mark_eV": -3.9, "upper_mark_eV": -0.3}}, "shares_within_0.3_eV_of_the_valence_band_top_percent": {"Te 5p": 87, "N 2p": 4, "Zn 3d": 4, "H 1s": 1, "the rest": 4}, "shares_within_0.3_eV_of_the_conduction_band_bottom_percent": {"H 1s": 15, "Te 5p": 13, "Te 5s": 5, "C 2p": 3, "N 2p": 3, "the rest": 61}, "shares_of_the_highest_filled_state_percent": {"Te 5p": 86, "N 2p": 5, "Zn 3d": 4, "H 1s": 1, "the rest": 4}, "shares_of_the_lowest_empty_state_percent": {"H 1s": 18, "Te 5s": 13, "Te 5p": 7, "C 2p": 4, "N 2p": 2, "the rest": 55}}, "structure": {"cell": {"a": 6.923, "b": 17.571, "c": 7.19}, "sites": [["N", "8c", 0.1223, 0.1164, 0.0742], ["H", "8c", -0.0188, 0.1148, 0.0323], ["H", "8c", 0.1433, 0.5428, 0.1186], ["H", "8c", 0.1284, -0.0005, 0.1594], ["H", "8c", 0.1199, 0.1365, 0.2079], ["H", "8c", 0.2084, 0.0184, 0.9294], ["Zn", "8c", 0.2478, 0.7006, 0.9123], ["C", "8c", 0.2071, 0.0398, 0.0715], ["Te", "8c", 0.1257, 0.174, 0.5717]], "relaxed_in": "r²SCAN+rVV10", "starting_structure": "a measured one from the Crystallography Open Database"}, "ground_state": {"method": "r²SCAN+rVV10", "program": "our DFT code", "energy_above_hull_meV_per_atom": 36, "magnetic_order": "none"}, "notes_on_the_results": {"notes": ["The rest of the states lies in shells that aren't named, such as most elements' outer s, or in no orbital, as between the atoms. At the conduction-band bottom it is so large that the named shells are a poor description. Most metals' empty p shells aren't projected on, so their neighbours' counts and shares take in part of that weight.", "The remaining notes are on the crystal's structure and ground state.", "The crystal's relaxation moved far from the starting structure.", "Its volume ends 7% smaller and its cell's b ends 7% shorter than in the measured structure from which it began. The calculation leaves out thermal and zero-point expansion.", "The ground state's band edges weren't searched for again with spin–orbit coupling, so its gap with that may be too wide."]}, "run_times": {"this_property": ["Our DFT code, r²SCAN+rVV10 single point with density of states (72 atoms, 48 k-points, 256-point k-mesh for the density of states): 3.4 min on 16 vCPUs (AMD EPYC)."]}}